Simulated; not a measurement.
{"formula": "Y2Ir2O7", "space_group": "Fd-3m", "property": "pair of antisites", "of": {"defect": "Ir and Y on each other's sites", "charge": 0}, "method": {"name": "r²SCAN supercell, relaxed in a fixed cell", "program": "dft", "known_error": "It wasn't checked against measurement; in seven tests a larger cell changed it by up to 0.34 eV, and may change it by more where the two atoms aren't neighbours or leave their sites."}, "notes": ["Two nearby atoms of unlike elements, from among Ir and Y, were exchanged in a ferromagnetic supercell of 88 atoms that repeats every 10.2 Å, and all atoms were relaxed in the fixed cell.", "The values leave out spin–orbit coupling.", "The remaining notes are on the crystal's structure and ground state.", "Without a U, r²SCAN can turn an insulating oxide or halide with moments into a metal.", "The magnetic orders were compared without spin–orbit coupling, which is strong on Ir, and can change which is lowest.", "r²SCAN can give a metal moments that are too large, or that the real one lacks, and can choose the wrong order."], "caution": "The crystal's structure or ground state is in some doubt; see the notes after the results.", "structure": {"origin_choice": 2, "cell": {"a": 10.164}, "sites": [["Y", "16c", 0, 0, 0], ["Ir", "16d", 0.5, 0.5, 0.5], ["O", "8a", 0.125, 0.125, 0.125], ["O", "48f", 0.4128, 0.125, 0.125]], "relaxed_in": "r²SCAN", "starting_structure": "a calculated one from the Materials Project"}, "values": {"energy_to_exchange_two_nearby_atoms_eV": 3.24}, "ground_state": {"method": "r²SCAN", "program": "dft", "energy_above_hull_meV_per_atom": 0, "magnetic_order": "ferromagnetic"}, "notes_on_the_results": {"notes": ["The pair is Ir–Y (3.59 Å), whose exchange takes 3.24 eV.", "The mean distance to the atoms that were nearest to each site goes from 2.00 to 2.21 Å with Y on Ir's site (6 O) and from 2.38 to 2.30 Å with Ir on Y's site (8 O, which end at 2.08 to 2.86 Å). The distances that shorten by 0.4 Å or more, to under 3.6 Å, are 2 O–O from 4.14 to 3.44 Å.", "The exchanged atoms' moments: Ir +0.1 μB, against +0.5 on its own site. Each is counted in a sphere whose size follows the atom's shortest bond, so part of a change can come from that. It changes the crystal's net moment by −0.92 μB.", "A learned potential (PET-OMat) gave DFT its first guess, and found no other low minimum by pushing the atoms around this pair, leaving aside any in which it goes back.", "The remaining notes are on the crystal's structure and ground state.", "The Ir ions lie on a symmetry axis and, by a rough count from the net moment, may have their d level partly filled, and no run started from a Jahn–Teller distortion that alternates from ion to ion. So r²SCAN could have missed a gap that needs such a distortion, or an order of the orbitals or charges.", "Spin–orbit coupling takes the ground state's density of states at the Fermi level from 0.25 to 0.39 per eV per atom.", "Spin–orbit coupling takes the ground state's largest spin moment from 0.50 to 0.26 μB."]}, "run_times": {"this_property": ["The learned potential PET-OMat, relaxations of a supercell with an antisite pair (88 atoms, 1 defect position): 70 s on 16 vCPUs (Intel Xeon).", "r²SCAN relaxation in a fixed cell, 2 runs (88 atoms, 3×3×3 k-mesh, spin-polarised): 3.4 min (4 steps) and 3.5 min (5 steps) on 16 vCPUs (AMD EPYC).", "r²SCAN single point, 3 runs (spin-polarised): from 10 s (22 atoms, 8×8×8 k-mesh) to 2.9 min (88 atoms, 3×3×3 k-mesh) on 16 vCPUs, summing to 5.3 min.", "r²SCAN single point (22 atoms, 108 k-points, spin-polarised): 13 s on 4 vCPUs (AMD EPYC).", "r²SCAN single point (88 atoms, 128 k-points, spin-polarised): 6.9 min on 32 vCPUs (AMD EPYC).", "Together these used 7.2 vCPU-hours.", "Its runs, timed or not, include those on the perfect crystal."]}}